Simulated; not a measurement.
{"formula": "Sc2Ti4Si3N3", "space_group": "C2/c", "property": "optical response and colour of a metal", "method": {"name": "r²SCAN", "program": "dft", "known_error": "In our tests on 21 metals, its reflectance near 633 nm missed the measured one by 4 percentage points in the median, but by 19 to 28 in copper, TiN and AuAl₂, and in an earlier test by 38 in VN."}, "notes": ["The spectrum is that of independent particles, without local fields or spin–orbit coupling. The free electrons' damping isn't calculated, but taken as 0.1 eV. The transitions between bands are smeared by 0.1 eV, and their lifetimes, which would smooth peaks and dips, are left out.", "A reflectance is a flat surface's at normal incidence, and the colour is that of its mirror reflection in daylight. They and ε are means over polarisations. The film is free-standing and has that mean ε, and the sunlight is AM1.5G. The sphere is far smaller than the wavelength, and a value for a range is a mean over photon energy.", "The lowest plasmon is taken as the first energy at which ε₁ rises through zero with an ε₂ under 2, or under 5 if that zero is sharp. The strongest peak of energy loss can lie far higher. Over 8 eV ε₁ often grazes zero, so the plasmon can be many eV wide, and another zero could have counted. Its energy hasn't been tested against measurement."], "structure": {"cell": {"a": 9.176, "b": 5.296, "c": 13.265, "beta": 103.67}, "sites": [["Sc", "8f", 0.045, 0.0814, 0.8945], ["Ti", "8f", 0.1121, 0.4125, 0.0852], ["Ti", "8f", 0.223, 0.4188, 0.415], ["Si", "4e", 0, 0.485, 0.25], ["Si", "8f", 0.2152, 0.131, 0.251], ["N", "4c", 0.25, 0.25, 0], ["N", "8f", 0.0839, 0.2512, 0.4999]], "relaxed_in": "r²SCAN", "starting_structure": "a calculated one from the Open Quantum Materials Database"}, "values": {"unscreened_plasma_energy_of_free_electrons_eV": 3.17, "least_unscreened_plasma_energy_over_polarisations_eV": 2.15, "polarisation_of_plasmon_and_onset": "in the direction in which the crystal conducts best", "lowest_plasmon_eV": 15.84, "interband_onset_eV": null, "reflectance_percent": {"450 nm": 46, "550 nm": 51, "633 nm": 52, "650 nm": 52}, "permittivity_at_633_nm": {"ε1": -0.56, "ε2": 17}, "interband_ε2": {"0.5 eV": 78, "0.75 eV": 49, "1 eV": 37, "1.25 eV": 29, "1.5 eV": 23, "2 eV": 17, "3 eV": 12, "5 eV": 10}, "plasmonic_quality_−ε1/ε2_at_633_nm": 0.03, "colour_CIELAB": {"L*": 76, "a*": -1, "b*": 5, "C*": 5}, "sunlight_absorbed_by_an_opaque_piece_percent": 42, "daylight_through_a_10_nm_film_percent": 27, "width_of_hyperbolic_range_eV": 0.0, "absorption_of_a_small_sphere_in_water_um2_per_um3": {"400 to 700 nm": 17, "700 to 1350 nm": 5.6}, "mean_interband_ε2_from_800_to_2500_nm": 40}, "ground_state": {"method": "r²SCAN", "program": "dft", "energy_above_hull_meV_per_atom": 111, "magnetic_order": "none"}, "notes_on_the_results": {"notes": ["The free electrons' plasma energy is 3.17 eV (3.7 at 5° from a, 3.5 along b and 2.2 nearly perpendicular to the ab plane). The plasmon is given for light polarised in the direction in which the crystal conducts best. That polarisation's ε₁ first rises through zero at 1.91 eV, but with an ε₂ of 19 that is too damped to count as a plasmon. The lowest zero that is sharp, or has little loss, is the plasmon at 15.84 eV.", "Up to 8 eV, the mean ε₂ of the transitions between bands has a local peak of 10 at 5.2 eV. For light polarised in the direction in which the crystal conducts best, the ε₂ of the transitions between bands is already over 1 at 0.3 eV, the lowest energy that is looked at, so no onset is given. A clear window, in which it stays under 1 just above the plasmon, is looked for only where the plasmon lies under 5 eV.", "At 633 nm, by axis, ε is −1.2 + 19i along b, −0.88 + 16i at 48° from c and 0.45 + 17i at 34° from a. Depending on the polarisation, the reflectance runs from 48 to 54%, a contrast of 6 points.", "The absorption of a small sphere of it in water has no strong, clear peak between 0.5 and 5 eV, but rises to 44 μm² per μm³ by 5 eV. The sphere's plasmon needs ε₁ near −3.5 and a small ε₂.", "From 3.22 eV to 4.47 eV, ε₁ is negative for one polarisation and positive for another, and that is the widest of several such stretches. But to count as hyperbolic it has to be larger in size than ε₂ in both, and no such range is 0.05 eV wide. Within that stretch it comes nearest at 4.08 eV, where ε is −1.3 + 10i along a and 1.9 + 8.8i perpendicular to the ab plane."]}, "run_times": {"this_property": ["r²SCAN single point with independent-particle optics (24 atoms, 192 k-points, 257 bands, k·p interpolation between the k-points): 5.0 min on 16 vCPUs (Intel Xeon)."]}}